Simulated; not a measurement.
{"subject": "A step of wet etching: the Zr–O bond of Zr(OH)₃–OSi(OH)₃, attacked in water by H₃PO₄, with 3 further water molecules", "context": "The cluster is a free molecule that stands for one site of a silicate of Zr, with no lattice to hold it. A metal starts with at most four neighbours here, fewer than it has in many solids, and so may react far more easily than its film. Its levels include its uptake of water, which is taken to be fast, so they aren't like for like with a nonmetal's. It can take up only the case's own few waters, which it shares with any second metal, so it may still have too few. The etchant is met in hot phosphoric acid. Clusters and etchants are crossed systematically, so this needn't be a workable etch, and one step's rate isn't a film's etch rate.", "cluster_smiles": "O[Si](O)(O)[O:2][Zr:1]([OH])([OH])[OH]", "etchant_smiles": "[OH:3]P(O)(O)=O", "numbered_atoms": "1 is the centre, 2 leaves it, and 3 or an atom like it attacks. Protons on N, O, S and halogens are free to move, so the names are of the starting forms.", "total_charge": 0, "method": {"search": "A learned potential (OrbMol-v2), with a correction for the solvent that we fitted to DFT, searched at random for the complexes, intermediates and saddles, with protons passing directly or by way of the other molecules. It kept only paths on which the named etchant breaks the named bond, though a water may bind the centre too, and which leave the cluster's other bonds whole. So an attack by another of the molecules, on another bond or on a capping group may be faster. It also left out structures with a further bridge to a metal, which can be much lower. Most of that search ran on a quicker network that we taught to copy the potential, which then refined the lowest. A second search tried more of the waters on each metal, and other ways of sharing them and their protons, at the minima and saddles of the likelier paths, and a third did so again at those that then seemed to decide the barrier. DFT converged those that seemed clearly lower, and ωB97M-V chose among them. B3LYP-D4 binds each of a metal's ligands about 10 kJ/mol more weakly than ωB97M-V. That, and its liking for H₃O⁺, were then allowed for in choosing those forms, the paths and the side wells. All structures are closed shells, so no path by way of radicals, or of the solid's own electrons and holes, was searched.", "structures_and_vibrations": "B3LYP-D4 in PySCF, in a C-PCM continuum of water with SMD's radii (but at least 2 Å for metals), then converged the lowest candidates, followed each saddle downhill to both its ends by relaxations in short steps, and gave the vibrations, by differences of its forces. Its basis is def2-SVP on H to F, and def2-TZVP on heavier atoms without the main groups' f functions, with diffuse functions on N, chalcogens and halogens. Every structure, vibration and energy here is from DFT or beyond. ", "energies": "Final energies are single points by PySCF, in the def2-TZVPD basis with density fitting, in SMD's continuum of water at 25 °C, with SMD18's radii for Br and I and at least 2 Å for each metal. Elements past Kr have def2's scalar-relativistic core potentials, and there is no other relativity, no spin–orbit coupling and no counterpoise correction. The second continuum is C-PCM, with 1.2 times the van der Waals radii (1.32 Å for H, and at least 2.4 Å for metals) and no surface tensions. The values in a vacuum are on the same structures. There most ions with two or more negative charges don't bind their last electrons, which only the basis holds in. CCSD(T) is a composite estimate of its basis limit in a vacuum, with ωB97M-V's solvation energy added: Hartree–Fock in quadruple zeta, MP2's correlation extrapolated from triple and quadruple zeta (both by PySCF), and Psi4's DLPNO-CCSD(T) less its local MP2 in triple zeta, with its normal cut-offs, but for a tight one on pairs and looser ones on triples. The bases are jun-cc-pV(n+d)Z for H, B to F and Al to Cl, cc-pwCVnZ for the d block, and aug-cc-pwCVnZ less its highest diffuse shell for the heavier p block, with core potentials from Cu on. The d block's outer cores and the heavier p block's d shells are correlated, and other cores are frozen. On 14 small reactions of ours, the local approximation was 0.014 eV (0.6% of their mean size) from canonical CCSD(T) on average, and at most 0.04 eV (3%), and bound every complex a little too weakly. ωB97M-V was repeated in def2-QZVPPD, as a check of the basis. Psi4 repeated ωB97M-V as a second code, with PCMSolver's IEF-PCM on the same spheres, in the median of five tilings. It began from PySCF's orbitals in a small basis, and took from PySCF SMD's surface tensions and any core potentials' integrals.", "charges_and_bond_orders": "Charges, Wiberg's bond orders (both in intrinsic atomic orbitals) and frontier levels are ωB97M-V's in SMD. Atoms are numbered by their lines in that point's own structure, and angles are in degrees.", "free_energies": "A free energy adds to each method's energy the zero-point and thermal terms of a rigid rotor and harmonic oscillator, with Grimme's free-rotor entropy for soft modes, at 1 mol/L. Each state is the lowest arrangement that was found for it, with no symmetry number or entropy of conformers, so values are for one bond. Changes of conformer and of hydrogen bonds, the moves of protons away from an intermediate's centre or within the reactants' and products' complexes, and a metal's uptake of water are all taken to be fast.", "barriers_and_rates": "The barrier is the largest rise in free energy along the path, from the separate reactants, their complex, or any intermediate that is reached before that rise's top. B3LYP-D4, with estimated thermal terms, judges which minima off the path are so reached. But where such a minimum seemed deep enough to raise the barrier, and its way in lay within about 30 kJ/mol of that top, ωB97M-V at 25 °C settles it for all methods. Every method's barrier is along the path that is lowest by ωB97M-V, which needn't be its own lowest. Rates are Eyring's, with no tunnelling or recrossing. The continuum is that of pure water at 25 °C at every temperature, which is a rough stand-in for a hot or concentrated bath, and its own entropy is counted in the energy. Bringing molecules together costs a gas's entropy here, so a barrier from the separate reactants probably grows too fast with temperature, by roughly 15 kJ/mol in 100 K, and these rates give no reliable activation energy."}, "known_errors": "These calculations missed their check against measurements, in every method. On 31 measured rates of molecules in water, ωB97M-V's barriers are 13 kJ/mol (17%) off on average, which is over a hundredfold in rate. It orders 49 of 53 clearly different pairs of molecules' rates rightly, but its differences are about as far off as the measured ones are large. Against 19 etch rates of Si, Ge and their compounds, each taken as one site's barrier, it's 27 kJ/mol (30%) off, and orders only 16 of 21 clear pairs rightly, so it doesn't predict selectivities. Its 22 activation energies are 30 kJ/mol (51%) too low on average. No molecule tested an oxidation, fluoride's attack on Si, or any bond of Si or Ge but Si–O, and nothing tested HfO₂, ZrO₂, a low-k film or any III–V compound but AlN. For metals, ωB97M-V's barriers are 15 kJ/mol (29%) too low on average for eight exchanges on dissolved Al and Ga. Against nine etch rates of metals' oxides they are 44 (54%) too low, and order only 8 of 14 clear pairs rightly. In our own tests, three new searches in place of the one, with an earlier and less thorough way of following them up, moved 102 barriers by 4 kJ/mol (6%) on average, 13 of them by over 10, and by at most 26. Converging and vibrating the structures again in a triple-zeta basis on every atom moved 21 smaller cases' barriers by 1.2 kJ/mol (1.4%) on average, and by at most 4. The forces leave out the grid's response. Adding it, on a finer grid, moved 34 structures' free energies by 0.3 kJ/mol on average (0.4% of a typical barrier), and by at most 3.", "separate_reactants": {"about": "The zero of every level is the cluster alone at 1 mol/L, and the etchant together with its waters at 1 mol/L, each in the continuum. Its metal has taken up no more water there, so the other levels include any that it then binds.", "cluster": {"centre": "Zr6", "centre's_charge": 1.87, "centre's_neighbours": [{"atoms": "Zr6–O5", "group": "O(Si), which leaves", "length_ang": 1.992, "bond_order": 0.78, "charge": -0.96, "hydrogen_bonds_accepted": 0}, {"atoms": "Zr6–O7", "group": "OH", "length_ang": 1.977, "bond_order": 0.9, "charge": -0.86, "hydrogen_bonds_accepted": 0, "angle_from_the_leaving_atom": 107}, {"atoms": "Zr6–O8", "group": "OH", "length_ang": 1.979, "bond_order": 0.9, "charge": -0.85, "hydrogen_bonds_accepted": 0, "angle_from_the_leaving_atom": 111}, {"atoms": "Zr6–O9", "group": "OH", "length_ang": 1.984, "bond_order": 0.89, "charge": -0.86, "hydrogen_bonds_accepted": 0, "angle_from_the_leaving_atom": 110}], "highest_filled_eV": -11.077, "lowest_empty_eV": 0.472, "imaginary_modes_counted_as_real_per_cm": ["19i"]}, "etchant_with_its_waters": {"molecules": "H₃PO₄ + 3 H₂O", "highest_filled_eV": -11.023, "imaginary_modes_counted_as_real_per_cm": ["14i"]}}, "mechanism": "binding first: the metal takes a new group, beside its waters or in place of one, and the bond breaks afterwards", "lowest_path_found": [{"point": "the reactants' complex", "molecules": "SiZrH₁₁O₉⁺ + H₂PO₄⁻ + H₂O", "free_energy_at_25_C_kJ_per_mol": {"ωB97M-V": -65.2, "PBE0-D3(BJ)": -57.0, "r²SCAN-D4": -68.7, "LC-ωPBE-D3(BJ)": -63.3, "ωB97M-V in C-PCM": -82.9}, "energy_without_thermal_terms_by_ωB97M-V_kJ_per_mol": -155.5, "centre": "Zr6", "centre's_charge": 1.75, "centre's_neighbours": [{"atoms": "Zr6–O5", "group": "O(Si), which leaves", "length_ang": 2.017, "bond_order": 0.76, "charge": -0.95, "hydrogen_bonds_accepted": 0}, {"atoms": "Zr6–O7", "group": "OH₂", "length_ang": 2.286, "bond_order": 0.33, "charge": -0.72, "hydrogen_bonds_accepted": 0, "angle_from_the_leaving_atom": 83}, {"atoms": "Zr6–O8", "group": "OH", "length_ang": 1.982, "bond_order": 0.92, "charge": -0.83, "hydrogen_bonds_accepted": 0, "angle_from_the_leaving_atom": 104}, {"atoms": "Zr6–O9", "group": "OH", "length_ang": 1.981, "bond_order": 0.92, "charge": -0.83, "hydrogen_bonds_accepted": 0, "angle_from_the_leaving_atom": 101}, {"atoms": "Zr6–O15", "group": "OH₂", "length_ang": 2.274, "bond_order": 0.34, "charge": -0.72, "hydrogen_bonds_accepted": 0, "angle_from_the_leaving_atom": 157}, {"atoms": "Zr6–O16", "group": "OH₂", "length_ang": 2.287, "bond_order": 0.32, "charge": -0.72, "hydrogen_bonds_accepted": 0, "angle_from_the_leaving_atom": 88}]}, {"point": "saddle 1", "what": "Between the two ends of its descents, Zr6–O14 forms.", "unstable_mode_per_cm": "75i", "that_mode_mostly_changes": ["Zr6–O14"], "free_energy_at_25_C_kJ_per_mol": {"ωB97M-V": -25.1, "PBE0-D3(BJ)": -25.3, "r²SCAN-D4": -33.9, "LC-ωPBE-D3(BJ)": -25.2, "ωB97M-V in C-PCM": -26.5}, "energy_without_thermal_terms_by_ωB97M-V_kJ_per_mol": -118.1, "centre": "Zr6", "centre's_charge": 1.83, "centre's_neighbours": [{"atoms": "Zr6–O5", "group": "O(Si), which leaves", "length_ang": 1.971, "bond_order": 0.89, "charge": -0.91, "hydrogen_bonds_accepted": 0}, {"atoms": "Zr6–O7", "group": "OH₂", "length_ang": 2.245, "bond_order": 0.37, "charge": -0.72, "hydrogen_bonds_accepted": 0, "angle_from_the_leaving_atom": 164}, {"atoms": "Zr6–O8", "group": "OH", "length_ang": 2.011, "bond_order": 0.79, "charge": -0.83, "hydrogen_bonds_accepted": 1, "angle_from_the_leaving_atom": 95}, {"atoms": "Zr6–O9", "group": "OH", "length_ang": 1.959, "bond_order": 0.97, "charge": -0.81, "hydrogen_bonds_accepted": 0, "angle_from_the_leaving_atom": 103}, {"atoms": "Zr6–O14", "group": "O(P)", "length_ang": 3.286, "bond_order": 0.06, "charge": -1.05, "hydrogen_bonds_accepted": 1, "angle_from_the_leaving_atom": 92}, {"atoms": "Zr6–O17", "group": "OH₂", "length_ang": 2.233, "bond_order": 0.38, "charge": -0.71, "hydrogen_bonds_accepted": 0, "angle_from_the_leaving_atom": 84}]}, {"point": "intermediate 1", "what": "an intermediate with the bond whole, and a new group other than water on the metal", "molecules": "SiZrH₁₁PO₁₂ + 2 H₂O", "free_energy_at_25_C_kJ_per_mol": {"ωB97M-V": -81.7, "PBE0-D3(BJ)": -76.4, "r²SCAN-D4": -86.1, "LC-ωPBE-D3(BJ)": -82.2, "ωB97M-V in C-PCM": -93.9}, "energy_without_thermal_terms_by_ωB97M-V_kJ_per_mol": -174.0, "centre": "Zr6", "centre's_charge": 1.76, "centre's_neighbours": [{"atoms": "Zr6–O5", "group": "O(Si), which leaves", "length_ang": 1.975, "bond_order": 0.87, "charge": -0.91, "hydrogen_bonds_accepted": 0}, {"atoms": "Zr6–O7", "group": "OH₂", "length_ang": 2.223, "bond_order": 0.4, "charge": -0.7, "hydrogen_bonds_accepted": 0, "angle_from_the_leaving_atom": 87}, {"atoms": "Zr6–O8", "group": "OH₂", "length_ang": 2.299, "bond_order": 0.32, "charge": -0.69, "hydrogen_bonds_accepted": 0, "angle_from_the_leaving_atom": 169}, {"atoms": "Zr6–O9", "group": "OH", "length_ang": 1.975, "bond_order": 0.94, "charge": -0.81, "hydrogen_bonds_accepted": 0, "angle_from_the_leaving_atom": 104}, {"atoms": "Zr6–O14", "group": "O(P)", "length_ang": 2.079, "bond_order": 0.59, "charge": -0.96, "hydrogen_bonds_accepted": 0, "angle_from_the_leaving_atom": 96}, {"atoms": "Zr6–O17", "group": "OH₂", "length_ang": 2.205, "bond_order": 0.42, "charge": -0.7, "hydrogen_bonds_accepted": 0, "angle_from_the_leaving_atom": 96}]}, {"point": "saddle 2", "what": "Between the two ends of its descents, H28 moves from O12 to O15 and H32 moves from O15 to O5.", "unstable_mode_per_cm": "687i", "that_mode_mostly_changes": ["O5–H32", "O15–H32"], "free_energy_at_25_C_kJ_per_mol": {"ωB97M-V": -47.5, "PBE0-D3(BJ)": -46.0, "r²SCAN-D4": -60.0, "LC-ωPBE-D3(BJ)": -50.3, "ωB97M-V in C-PCM": -62.5}, "energy_without_thermal_terms_by_ωB97M-V_kJ_per_mol": -128.4, "note": "By ωB97M-V, with the thermal terms, it lies under a neighbouring minimum, and so is no barrier from that side.", "centre": "Zr6", "centre's_charge": 1.73, "centre's_neighbours": [{"atoms": "Zr6–O5", "group": "OH(Si), which leaves", "length_ang": 2.238, "bond_order": 0.38, "charge": -0.93, "hydrogen_bonds_accepted": 0}, {"atoms": "Zr6–O7", "group": "OH", "length_ang": 1.989, "bond_order": 0.9, "charge": -0.84, "hydrogen_bonds_accepted": 0, "angle_from_the_leaving_atom": 88}, {"atoms": "Zr6–O8", "group": "OH", "length_ang": 1.969, "bond_order": 0.96, "charge": -0.81, "hydrogen_bonds_accepted": 0, "angle_from_the_leaving_atom": 164}, {"atoms": "Zr6–O9", "group": "OH₂", "length_ang": 2.28, "bond_order": 0.34, "charge": -0.7, "hydrogen_bonds_accepted": 0, "angle_from_the_leaving_atom": 78}, {"atoms": "Zr6–O14", "group": "O(P)", "length_ang": 2.036, "bond_order": 0.69, "charge": -0.93, "hydrogen_bonds_accepted": 0, "angle_from_the_leaving_atom": 91}, {"atoms": "Zr6–O17", "group": "OH₂", "length_ang": 2.292, "bond_order": 0.32, "charge": -0.72, "hydrogen_bonds_accepted": 0, "angle_from_the_leaving_atom": 82}], "other_changing_bonds": [{"atoms": "O5–H32", "length_ang": 1.203, "bond_order": 0.41}, {"atoms": "O12–H28", "length_ang": 1.505, "bond_order": 0.2}, {"atoms": "O15–H28", "length_ang": 1.033, "bond_order": 0.64}, {"atoms": "O15–H32", "length_ang": 1.218, "bond_order": 0.41}]}, {"point": "intermediate 2", "what": "an intermediate with the bond whole, and a new group other than water on the metal", "molecules": "SiZrH₁₁PO₁₂ + 2 H₂O", "free_energy_at_25_C_kJ_per_mol": {"ωB97M-V": -45.0, "PBE0-D3(BJ)": -40.5, "r²SCAN-D4": -52.8, "LC-ωPBE-D3(BJ)": -45.2, "ωB97M-V in C-PCM": -59.4}, "energy_without_thermal_terms_by_ωB97M-V_kJ_per_mol": -134.6, "centre": "Zr6", "centre's_charge": 1.74, "centre's_neighbours": [{"atoms": "Zr6–O5", "group": "OH(Si), which leaves", "length_ang": 2.309, "bond_order": 0.3, "charge": -0.88, "hydrogen_bonds_accepted": 0}, {"atoms": "Zr6–O7", "group": "OH", "length_ang": 1.985, "bond_order": 0.91, "charge": -0.83, "hydrogen_bonds_accepted": 0, "angle_from_the_leaving_atom": 85}, {"atoms": "Zr6–O8", "group": "OH", "length_ang": 1.961, "bond_order": 0.98, "charge": -0.8, "hydrogen_bonds_accepted": 0, "angle_from_the_leaving_atom": 165}, {"atoms": "Zr6–O9", "group": "OH₂", "length_ang": 2.277, "bond_order": 0.34, "charge": -0.7, "hydrogen_bonds_accepted": 0, "angle_from_the_leaving_atom": 77}, {"atoms": "Zr6–O14", "group": "O(P)", "length_ang": 2.027, "bond_order": 0.71, "charge": -0.93, "hydrogen_bonds_accepted": 0, "angle_from_the_leaving_atom": 90}, {"atoms": "Zr6–O17", "group": "OH₂", "length_ang": 2.275, "bond_order": 0.34, "charge": -0.72, "hydrogen_bonds_accepted": 0, "angle_from_the_leaving_atom": 81}]}, {"point": "saddle 3", "what": "Between the two ends of its descents, Zr6–O5 breaks.", "unstable_mode_per_cm": "73i", "that_mode_mostly_changes": ["O5–Zr6"], "free_energy_at_25_C_kJ_per_mol": {"ωB97M-V": -34.2, "PBE0-D3(BJ)": -21.4, "r²SCAN-D4": -37.1, "LC-ωPBE-D3(BJ)": -29.8, "ωB97M-V in C-PCM": -41.5}, "energy_without_thermal_terms_by_ωB97M-V_kJ_per_mol": -128.7, "centre": "Zr6", "centre's_charge": 1.78, "centre's_neighbours": [{"atoms": "Zr6–O5", "group": "OH(Si), which leaves", "length_ang": 3.029, "bond_order": 0.08, "charge": -0.89, "hydrogen_bonds_accepted": 0}, {"atoms": "Zr6–O7", "group": "OH₂", "length_ang": 2.297, "bond_order": 0.33, "charge": -0.71, "hydrogen_bonds_accepted": 0, "angle_from_the_leaving_atom": 136}, {"atoms": "Zr6–O8", "group": "OH", "length_ang": 2.021, "bond_order": 0.78, "charge": -0.81, "hydrogen_bonds_accepted": 1, "angle_from_the_leaving_atom": 67}, {"atoms": "Zr6–O9", "group": "OH₂", "length_ang": 2.3, "bond_order": 0.32, "charge": -0.69, "hydrogen_bonds_accepted": 0, "angle_from_the_leaving_atom": 132}, {"atoms": "Zr6–O14", "group": "O(P)", "length_ang": 2.015, "bond_order": 0.74, "charge": -0.91, "hydrogen_bonds_accepted": 0, "angle_from_the_leaving_atom": 70}, {"atoms": "Zr6–O16", "group": "OH₂", "length_ang": 2.281, "bond_order": 0.35, "charge": -0.7, "hydrogen_bonds_accepted": 0, "angle_from_the_leaving_atom": 134}, {"atoms": "Zr6–O17", "group": "OH", "length_ang": 1.978, "bond_order": 0.93, "charge": -0.82, "hydrogen_bonds_accepted": 0, "angle_from_the_leaving_atom": 68}]}, {"point": "the products' complex", "molecules": "ZrH₉PO₉ + SiH₄O₄ + H₂O", "free_energy_at_25_C_kJ_per_mol": {"ωB97M-V": -60.5, "PBE0-D3(BJ)": -53.6, "r²SCAN-D4": -65.5, "LC-ωPBE-D3(BJ)": -59.3, "ωB97M-V in C-PCM": -86.4}, "energy_without_thermal_terms_by_ωB97M-V_kJ_per_mol": -144.4, "centre": "Zr6", "centre's_charge": 1.74, "centre's_neighbours": [{"atoms": "Zr6–O5", "group": "OH(Si), which leaves", "length_ang": 4.874, "bond_order": 0, "charge": -0.88, "hydrogen_bonds_accepted": 1}, {"atoms": "Zr6–O7", "group": "OH", "length_ang": 1.985, "bond_order": 0.91, "charge": -0.83, "hydrogen_bonds_accepted": 0}, {"atoms": "Zr6–O8", "group": "OH", "length_ang": 2.041, "bond_order": 0.74, "charge": -0.83, "hydrogen_bonds_accepted": 1}, {"atoms": "Zr6–O9", "group": "OH", "length_ang": 2.031, "bond_order": 0.76, "charge": -0.81, "hydrogen_bonds_accepted": 1}, {"atoms": "Zr6–O14", "group": "O(P)", "length_ang": 2.104, "bond_order": 0.54, "charge": -0.96, "hydrogen_bonds_accepted": 0}, {"atoms": "Zr6–O15", "group": "OH₂", "length_ang": 2.266, "bond_order": 0.36, "charge": -0.72, "hydrogen_bonds_accepted": 0}, {"atoms": "Zr6–O17", "group": "OH₂", "length_ang": 2.339, "bond_order": 0.28, "charge": -0.7, "hydrogen_bonds_accepted": 0}]}], "barrier": {"at_25_C_kJ_per_mol": {"ωB97M-V": 47.5, "PBE0-D3(BJ)": 55.0, "r²SCAN-D4": 49.1, "LC-ωPBE-D3(BJ)": 52.4, "ωB97M-V in C-PCM": 56.4}, "range_over_the_methods_kJ_per_mol": 8.9, "that_range_as_percent_of_ωB97M-V's_barrier": 19, "by_ωB97M-V_it_runs": "from intermediate 1 to saddle 3", "its_parts_by_ωB97M-V_kJ_per_mol": {"energy_in_a_vacuum": 91.3, "the_continuum": -46.0, "zero_point_energy": -0.4, "thermal_enthalpy": -2.1, "minus_T_times_entropy": 4.8}, "the_same_rise_by_the_structures'_B3LYP-D4_kJ_per_mol": 57.3, "the_same_rise_in_repeats_kJ_per_mol": {"ωB97M-V/def2-QZVPPD": 48.4, "ωB97M-V by Psi4": 47.7}}, "rates": [{"celsius": 25, "barrier_by_ωB97M-V_kJ_per_mol": 47.5, "log10_of_the_rate_per_second_with_1_mol_per_L_of_etchant": {"ωB97M-V": 4.5, "PBE0-D3(BJ)": 3.2, "r²SCAN-D4": 4.2, "LC-ωPBE-D3(BJ)": 3.6, "ωB97M-V in C-PCM": 2.9}}, {"celsius": 80, "barrier_by_ωB97M-V_kJ_per_mol": 48.0, "log10_of_the_rate_per_second_with_1_mol_per_L_of_etchant": {"ωB97M-V": 5.8, "PBE0-D3(BJ)": 4.7, "r²SCAN-D4": 5.5, "LC-ωPBE-D3(BJ)": 5.0, "ωB97M-V in C-PCM": 4.3}}, {"celsius": 160, "barrier_by_ωB97M-V_kJ_per_mol": 48.7, "log10_of_the_rate_per_second_with_1_mol_per_L_of_etchant": {"ωB97M-V": 7.1, "PBE0-D3(BJ)": 6.2, "r²SCAN-D4": 6.9, "LC-ωPBE-D3(BJ)": 6.5, "ωB97M-V in C-PCM": 5.8}}], "another_path": {"mechanism": "binding first: the metal takes a new group, beside its waters or in place of one, and the bond breaks afterwards", "points": ["the reactants' complex", {"point": "saddle 4", "what": "Between the two ends of its descents, Zr6–O10 forms.", "unstable_mode_per_cm": "61i", "that_mode_mostly_changes": ["Zr6–O10"], "free_energy_at_25_C_kJ_per_mol": {"ωB97M-V": -15.7, "PBE0-D3(BJ)": -16.1, "r²SCAN-D4": -24.1, "LC-ωPBE-D3(BJ)": -16.5, "ωB97M-V in C-PCM": -10.9}, "energy_without_thermal_terms_by_ωB97M-V_kJ_per_mol": -107.1, "centre": "Zr6", "centre's_charge": 1.83, "centre's_neighbours": [{"atoms": "Zr6–O5", "group": "O(Si), which leaves", "length_ang": 1.968, "bond_order": 0.89, "charge": -0.91, "hydrogen_bonds_accepted": 0}, {"atoms": "Zr6–O7", "group": "OH", "length_ang": 1.954, "bond_order": 0.99, "charge": -0.8, "hydrogen_bonds_accepted": 0, "angle_from_the_leaving_atom": 105}, {"atoms": "Zr6–O8", "group": "OH", "length_ang": 2.021, "bond_order": 0.77, "charge": -0.83, "hydrogen_bonds_accepted": 1, "angle_from_the_leaving_atom": 95}, {"atoms": "Zr6–O9", "group": "OH₂", "length_ang": 2.217, "bond_order": 0.39, "charge": -0.72, "hydrogen_bonds_accepted": 0, "angle_from_the_leaving_atom": 87}, {"atoms": "Zr6–O10", "group": "OH(P)", "length_ang": 3.194, "bond_order": 0.05, "charge": -0.85, "hydrogen_bonds_accepted": 1, "angle_from_the_leaving_atom": 79}, {"atoms": "Zr6–O17", "group": "OH₂", "length_ang": 2.255, "bond_order": 0.36, "charge": -0.72, "hydrogen_bonds_accepted": 0, "angle_from_the_leaving_atom": 159}]}, {"point": "intermediate 3", "what": "an intermediate with the bond whole, and a new group other than water on the metal", "molecules": "SiZrH₁₁PO₁₂ + 2 H₂O", "free_energy_at_25_C_kJ_per_mol": {"ωB97M-V": -45.1, "PBE0-D3(BJ)": -38.0, "r²SCAN-D4": -49.5, "LC-ωPBE-D3(BJ)": -44.1, "ωB97M-V in C-PCM": -55.1}, "energy_without_thermal_terms_by_ωB97M-V_kJ_per_mol": -134.2, "centre": "Zr6", "centre's_charge": 1.76, "centre's_neighbours": [{"atoms": "Zr6–O5", "group": "O(Si), which leaves", "length_ang": 1.996, "bond_order": 0.83, "charge": -0.93, "hydrogen_bonds_accepted": 0}, {"atoms": "Zr6–O7", "group": "OH", "length_ang": 1.956, "bond_order": 0.99, "charge": -0.79, "hydrogen_bonds_accepted": 0, "angle_from_the_leaving_atom": 103}, {"atoms": "Zr6–O8", "group": "OH", "length_ang": 2.02, "bond_order": 0.79, "charge": -0.83, "hydrogen_bonds_accepted": 1, "angle_from_the_leaving_atom": 101}, {"atoms": "Zr6–O9", "group": "OH₂", "length_ang": 2.285, "bond_order": 0.33, "charge": -0.72, "hydrogen_bonds_accepted": 0, "angle_from_the_leaving_atom": 88}, {"atoms": "Zr6–O10", "group": "OH(P)", "length_ang": 2.381, "bond_order": 0.25, "charge": -0.84, "hydrogen_bonds_accepted": 0, "angle_from_the_leaving_atom": 83}, {"atoms": "Zr6–O17", "group": "OH₂", "length_ang": 2.26, "bond_order": 0.35, "charge": -0.72, "hydrogen_bonds_accepted": 0, "angle_from_the_leaving_atom": 159}]}, {"point": "saddle 5", "what": "Between the two ends of its descents, H24 moves from O10 to O16 and H29 moves from O16 to O8.", "unstable_mode_per_cm": "690i", "that_mode_mostly_changes": ["O10–H24", "O16–H24"], "free_energy_at_25_C_kJ_per_mol": {"ωB97M-V": -41.2, "PBE0-D3(BJ)": -37.0, "r²SCAN-D4": -51.0, "LC-ωPBE-D3(BJ)": -43.1, "ωB97M-V in C-PCM": -52.7}, "energy_without_thermal_terms_by_ωB97M-V_kJ_per_mol": -125.7, "centre": "Zr6", "centre's_charge": 1.74, "centre's_neighbours": [{"atoms": "Zr6–O5", "group": "O(Si), which leaves", "length_ang": 2.001, "bond_order": 0.81, "charge": -0.94, "hydrogen_bonds_accepted": 0}, {"atoms": "Zr6–O7", "group": "OH", "length_ang": 1.939, "bond_order": 1.04, "charge": -0.77, "hydrogen_bonds_accepted": 0, "angle_from_the_leaving_atom": 104}, {"atoms": "Zr6–O8", "group": "OH", "length_ang": 2.046, "bond_order": 0.74, "charge": -0.83, "hydrogen_bonds_accepted": 1, "angle_from_the_leaving_atom": 100}, {"atoms": "Zr6–O9", "group": "OH₂", "length_ang": 2.295, "bond_order": 0.33, "charge": -0.72, "hydrogen_bonds_accepted": 0, "angle_from_the_leaving_atom": 86}, {"atoms": "Zr6–O10", "group": "OH(P)", "length_ang": 2.295, "bond_order": 0.32, "charge": -0.9, "hydrogen_bonds_accepted": 0, "angle_from_the_leaving_atom": 86}, {"atoms": "Zr6–O17", "group": "OH₂", "length_ang": 2.261, "bond_order": 0.35, "charge": -0.72, "hydrogen_bonds_accepted": 0, "angle_from_the_leaving_atom": 160}], "other_changing_bonds": [{"atoms": "O8–H29", "length_ang": 1.623, "bond_order": 0.15}, {"atoms": "O10–H24", "length_ang": 1.211, "bond_order": 0.41}, {"atoms": "O16–H24", "length_ang": 1.211, "bond_order": 0.41}]}, "intermediate 1", "saddle 2", "intermediate 2", "saddle 3", "the products' complex"], "barrier_at_25_C_kJ_per_mol": {"ωB97M-V": 49.4, "PBE0-D3(BJ)": 55.0, "r²SCAN-D4": 49.1, "LC-ωPBE-D3(BJ)": 52.4, "ωB97M-V in C-PCM": 72.0}}, "net_reaction": {"about": "That bond's reaction with the neutral reagent, between separate molecules in the continuum with no explicit water, each at 1 mol/L but for water, which is pure. Against eight measured equilibria, ωB97M-V's net reactions are 28 kJ/mol (109%) too favourable for the four in which HF replaces a borate's OH, and 6 (47%) off on average for the rest.", "smiles": "O=P(O)(O)O + O[Si](O)(O)[O][Zr]([OH])([OH])[OH] >> O=P(O)(O)[O][Zr]([OH])([OH])[OH] + O[Si](O)(O)O", "free_energy_at_25_C_kJ_per_mol": {"ωB97M-V": -10.5, "PBE0-D3(BJ)": -12.5, "r²SCAN-D4": -11.8, "LC-ωPBE-D3(BJ)": -12.2, "CCSD(T)": -11.3, "ωB97M-V in C-PCM": 2.7}, "energy_without_thermal_terms_by_ωB97M-V_kJ_per_mol": -19.7}, "starts_in_the_search": 10434, "series": ["M(OH)₃–OSi(OH)₃, in which what changes is the element M", "Zr(OH)₃–OSi(OH)₃ with each etchant"], "structures_ang": {"the separate cluster": ["O 0.551 -0.863 -2.465", "Si 1.093 -1.087 -0.927", "O 0.850 -2.677 -0.603", "O 2.706 -0.822 -0.790", "O 0.374 -0.093 0.111", "Zr -0.959 0.975 1.136", "O -1.797 2.242 -0.129", "O -0.093 1.883 2.666", "O -2.342 -0.222 1.905", "H 0.480 0.044 -2.799", "H -1.749 3.208 -0.177", "H 3.302 -1.321 -1.368", "H -0.033 -3.050 -0.747", "H 0.793 2.274 2.696", "H -3.176 -0.490 1.492"], "the reactants' complex": ["O -3.004 2.506 -1.967", "Si -1.806 1.467 -1.553", "O -2.435 -0.064 -1.703", "O -0.633 1.546 -2.686", "O -1.273 1.731 -0.060", "Zr -0.300 1.268 1.645", "O 1.470 0.939 0.236", "O 0.489 2.994 2.214", "O -1.804 1.212 2.932", "O -0.738 -2.004 -2.468", "P 0.705 -1.802 -1.828", "O 0.750 -2.327 -0.417", "O 1.143 -0.366 -2.005", "O 1.604 -2.793 -2.698", "O 1.134 0.117 2.983", "O -0.769 -0.930 1.216", "O 2.475 -1.704 1.621", "H -2.926 3.433 -1.696", "H -3.062 -0.375 -1.032", "H 0.094 0.884 -2.561", "H 2.301 0.627 0.628", "H 1.282 3.497 1.982", "H -2.511 0.596 3.165", "H -1.408 -1.317 -2.192", "H 1.368 0.440 -0.631", "H 1.710 -2.531 -3.629", "H 1.659 -0.613 2.528", "H 1.773 0.654 3.476", "H -1.690 -1.106 0.971", "H -0.203 -1.481 0.599", "H 2.685 -2.528 2.085", "H 1.920 -1.970 0.847"], "saddle 1": ["O 2.166 -1.860 2.160", "Si 2.621 -1.157 0.753", "O 2.387 -2.103 -0.561", "O 4.243 -0.966 0.937", "O 1.824 0.245 0.567", "Zr 0.549 1.701 0.198", "O -1.077 2.970 -0.687", "O -0.540 1.399 1.861", "O 1.651 3.305 0.423", "O -2.228 -2.654 -1.700", "P -1.235 -1.729 -0.847", "O -0.946 -2.607 0.444", "O 0.007 -1.614 -1.707", "O -1.870 -0.428 -0.448", "O -0.455 -1.185 2.606", "O -2.717 1.504 -2.045", "O 0.598 0.913 -1.890", "H 1.241 -1.670 2.445", "H -0.813 -2.074 1.287", "H 4.768 -0.784 0.144", "H -1.777 2.502 -1.255", "H -1.327 1.914 2.094", "H 2.582 3.372 0.682", "H -3.082 -2.827 -1.268", "H -0.829 3.791 -1.143", "H 0.405 -0.084 -1.919", "H -0.965 -1.357 3.412", "H -0.553 -0.213 2.403", "H -2.478 0.702 -1.501", "H -3.663 1.655 -1.892", "H 1.514 -1.992 -1.022", "H -0.001 1.330 -2.530"], "intermediate 1": ["O 2.546 -1.821 1.321", "Si 2.408 -1.127 -0.158", "O 1.728 -2.107 -1.271", "O 3.933 -0.897 -0.727", "O 1.567 0.258 -0.027", "Zr 0.037 1.488 0.186", "O 0.157 1.087 2.370", "O -1.858 2.654 0.764", "O 0.875 3.275 0.260", "O -1.580 -2.240 1.049", "P -1.728 -1.471 -0.237", "O -0.935 -2.003 -1.421", "O -3.303 -1.566 -0.597", "O -1.443 0.046 -0.044", "O 0.252 -1.479 2.754", "O -0.662 -0.274 -3.428", "O -0.293 1.820 -1.968", "H 1.756 -1.753 1.913", "H -0.425 1.019 -2.588", "H 4.579 -0.491 -0.131", "H 0.182 0.107 2.623", "H -1.819 3.503 1.232", "H 0.704 4.221 0.172", "H -0.477 -1.817 2.145", "H -0.480 1.525 2.957", "H -3.530 -1.169 -1.454", "H 0.102 -1.871 3.627", "H -2.654 2.192 1.075", "H 0.141 -0.514 -3.915", "H -0.764 -0.972 -2.721", "H 0.732 -2.098 -1.329", "H 0.252 2.475 -2.432"], "saddle 2": ["O 1.116 2.536 -2.443", "Si 0.022 1.889 -1.412", "O -0.066 2.850 -0.108", "O -1.399 1.764 -2.237", "O 0.379 0.338 -1.045", "Zr -0.683 -1.535 -0.434", "O 0.647 -2.553 -1.506", "O -2.019 -2.962 -0.196", "O -1.945 -0.848 -2.205", "O 1.691 -2.343 3.296", "P 1.522 -1.142 2.225", "O 2.802 -1.184 1.421", "O 1.231 0.141 2.964", "O 0.295 -1.553 1.352", "O 2.711 -0.295 -0.952", "O -0.748 1.640 2.177", "O -2.053 -0.041 0.636", "H 1.902 2.970 -2.079", "H -0.324 2.464 0.772", "H -1.920 2.551 -2.457", "H 1.532 -2.252 -1.756", "H -2.969 -3.134 -0.210", "H -1.944 0.130 -2.363", "H -2.867 -1.146 -2.242", "H -1.143 2.103 2.931", "H 0.974 -2.379 3.950", "H 3.306 0.468 -1.039", "H 2.807 -0.650 0.014", "H 0.016 1.083 2.532", "H -2.768 0.410 0.161", "H -1.657 0.616 1.281", "H 1.551 0.065 -1.029"], "intermediate 2": ["O 1.187 2.649 -2.290", "Si 0.047 1.964 -1.347", "O -0.009 2.895 -0.030", "O -1.398 1.809 -2.118", "O 0.410 0.386 -1.026", "Zr -0.685 -1.552 -0.412", "O 0.694 -2.479 -1.498", "O -1.968 -3.020 -0.201", "O -1.906 -0.821 -2.190", "O 1.607 -2.292 3.373", "P 1.528 -1.134 2.243", "O 2.820 -1.262 1.478", "O 1.264 0.191 2.918", "O 0.300 -1.535 1.359", "O 2.834 -0.321 -0.969", "O -0.762 1.636 2.190", "O -2.029 -0.035 0.622", "H 1.295 2.336 -3.201", "H -0.306 2.503 0.838", "H -1.995 2.566 -2.225", "H 1.578 -2.133 -1.693", "H -2.908 -3.200 -0.071", "H -1.917 0.162 -2.309", "H -2.824 -1.130 -2.255", "H -1.166 2.072 2.955", "H 0.869 -2.264 4.004", "H 3.469 0.407 -1.041", "H 2.904 -0.666 -0.026", "H 0.019 1.089 2.528", "H -2.734 0.423 0.140", "H -1.643 0.612 1.286", "H 1.425 0.145 -1.030"], "saddle 3": ["O 0.142 -1.180 -4.681", "Si 0.249 -1.287 -3.050", "O 0.675 -2.804 -2.670", "O 1.352 -0.188 -2.543", "O -1.137 -0.801 -2.299", "Zr -0.932 0.762 0.287", "O 0.763 1.718 1.509", "O 0.003 1.679 -1.253", "O -1.730 2.831 0.897", "O 2.490 -0.885 -0.087", "P 1.373 -1.807 0.627", "O 1.779 -1.912 2.073", "O 1.243 -3.109 -0.129", "O 0.036 -0.996 0.468", "O 0.827 0.034 3.562", "O -1.567 0.366 2.442", "O -2.816 0.425 -0.209", "H -0.284 -1.896 -5.175", "H 0.877 -2.986 -1.699", "H 0.939 0.619 -2.114", "H 0.962 1.224 2.350", "H 0.440 2.541 -1.188", "H -0.806 0.196 3.061", "H 1.234 -0.753 3.086", "H -2.379 3.246 0.304", "H 2.244 -0.646 -1.013", "H 1.598 1.775 1.016", "H 1.198 0.066 4.456", "H -1.911 -1.383 -2.291", "H -3.635 0.611 0.270", "H -2.142 1.020 2.871", "H -1.082 3.519 1.123"], "the products' complex": ["O -0.579 -4.859 -0.109", "Si -0.583 -3.233 -0.280", "O 0.194 -2.970 -1.673", "O 0.098 -2.454 0.987", "O -2.140 -2.664 -0.277", "Zr 1.318 0.743 -0.715", "O 3.035 1.414 -1.451", "O 0.758 -0.481 -2.249", "O 1.986 -0.778 0.452", "O -2.878 -0.211 0.516", "P -1.670 0.511 1.252", "O -2.180 1.735 1.930", "O -1.131 -0.515 2.337", "O -0.566 0.732 0.222", "O 1.615 2.413 0.788", "O -0.400 3.753 1.804", "O 0.285 2.446 -1.941", "H -1.049 -5.253 0.641", "H 0.405 -2.019 -1.933", "H -0.688 -1.316 1.931", "H 0.857 2.939 1.194", "H 0.347 -0.170 -3.067", "H -1.100 3.055 1.903", "H 2.905 -1.079 0.491", "H -0.218 4.066 2.703", "H -2.652 -1.118 0.168", "H 3.618 2.176 -1.347", "H 2.351 3.029 0.651", "H -2.782 -3.071 -0.879", "H 0.616 2.638 -2.834", "H -0.683 2.415 -2.013", "H 0.910 -1.873 0.800"], "saddle 4": ["O 3.298 -0.241 -0.219", "Si 2.423 -1.587 -0.531", "O 2.137 -2.494 0.802", "O 3.388 -2.478 -1.517", "O 1.017 -1.171 -1.230", "Zr -0.759 -0.423 -1.631", "O -1.328 -1.292 -3.286", "O -0.077 1.412 -2.133", "O -1.517 -1.644 0.057", "O -0.141 0.932 1.194", "P 0.250 0.033 2.468", "O -0.934 0.369 3.501", "O 0.017 -1.419 2.102", "O 1.590 0.421 2.986", "O -2.669 1.970 0.891", "O 1.730 1.998 -0.270", "O -2.777 0.516 -1.268", "H 2.812 0.618 -0.227", "H 1.376 -2.185 1.357", "H 3.167 -3.412 -1.645", "H -0.855 -1.880 -3.892", "H -0.663 2.135 -2.401", "H -2.445 -1.564 0.330", "H 0.625 1.410 0.746", "H -0.892 1.268 3.870", "H -0.945 -1.612 0.903", "H -1.759 1.671 1.119", "H -3.229 1.668 1.623", "H 2.014 2.921 -0.191", "H 1.135 1.934 -1.068", "H -3.146 1.035 -2.001", "H -2.842 1.092 -0.438"], "intermediate 3": ["O 3.683 -2.344 -1.428", "Si 2.545 -1.645 -0.479", "O 3.353 -0.422 0.255", "O 2.028 -2.753 0.623", "O 1.282 -1.110 -1.343", "Zr -0.473 -0.182 -1.557", "O -1.210 -1.018 -3.164", "O 0.107 1.607 -2.296", "O -1.382 -1.782 -0.202", "O 0.061 0.723 0.580", "P 0.401 0.102 2.034", "O -0.667 0.803 3.012", "O 0.011 -1.347 1.970", "O 1.801 0.473 2.394", "O -3.169 0.802 1.569", "O 0.928 2.990 -0.158", "O -2.453 0.734 -0.967", "H 3.392 -2.949 -2.125", "H 2.916 -0.031 1.048", "H 1.286 -2.435 1.187", "H -2.016 -1.036 -3.696", "H -0.328 2.062 -3.032", "H -2.344 -1.794 -0.078", "H 0.448 1.668 0.413", "H -0.441 1.713 3.274", "H -0.966 -1.746 0.709", "H -3.658 0.007 1.832", "H -2.376 0.814 2.144", "H 1.894 3.055 -0.103", "H 0.730 2.680 -1.081", "H -2.654 1.609 -1.335", "H -2.727 0.754 0.002"], "saddle 5": ["O 3.377 -2.775 -1.407", "Si 2.344 -1.914 -0.468", "O 3.301 -0.762 0.201", "O 1.733 -2.912 0.689", "O 1.130 -1.271 -1.327", "Zr -0.484 -0.102 -1.504", "O -1.389 -0.805 -3.067", "O 0.389 1.563 -2.310", "O -1.536 -1.628 -0.151", "O 0.125 0.760 0.534", "P 0.432 0.139 1.967", "O -0.515 0.972 2.978", "O -0.104 -1.272 1.993", "O 1.876 0.353 2.299", "O -3.008 1.301 1.610", "O 1.173 2.800 -0.193", "O -2.313 1.095 -0.929", "H 3.001 -3.406 -2.038", "H 2.911 -0.294 0.979", "H 1.040 -2.491 1.248", "H -2.032 -1.149 -3.696", "H 0.019 2.031 -3.073", "H -2.487 -1.492 -0.014", "H 0.684 1.808 0.299", "H -0.176 1.856 3.202", "H -1.106 -1.606 0.757", "H -3.603 0.585 1.882", "H -2.209 1.192 2.166", "H 1.001 2.526 -1.155", "H 2.136 2.781 -0.060", "H -2.590 1.161 0.036", "H -3.121 0.956 -1.448"]}, "run_times": ["search by a learned potential (OrbMol-v2) plus a model of solvation (32 atoms): 1,069 s on 32 vCPUs (AMD EPYC).", "convergence of saddles, with the descents to their ends, by B3LYP-D4 in C-PCM water, in PySCF, 6 runs (32 atoms): 776 to 2,039 s each on 16 vCPUs (AMD EPYC, Intel Xeon).", "relaxation of the lowest candidates by B3LYP-D4 in C-PCM water, in PySCF, 7 runs (32 atoms): 345 to 962 s each on 16 vCPUs (AMD EPYC, Intel Xeon).", "search by a learned potential (OrbMol-v2) plus a model of solvation, 6 runs (14 to 32 atoms): 165 to 2,145 s each on 16 vCPUs (AMD EPYC, Intel Xeon).", "vibrations by B3LYP-D4 in C-PCM water, in PySCF, 12 runs (32 atoms): 1,162 to 1,929 s each on 32 vCPUs (AMD EPYC, Intel Xeon).", "def2-TZVPD single points in PySCF, in four functionals in SMD water, and in ωB97M-V also in C-PCM and a vacuum, 13 runs (32 atoms): 1,335 to 1,700 s each on 8 vCPUs (AMD EPYC, Intel Xeon).", "relaxation of the lowest candidates by B3LYP-D4 in C-PCM water, in PySCF, 2 runs (14 to 15 atoms): 240 to 377 s each on 8 vCPUs (AMD EPYC, Intel Xeon).", "vibrations by B3LYP-D4 in C-PCM water, in PySCF, 4 runs (14 to 17 atoms): 196 to 213 s each on 16 vCPUs (AMD EPYC).", "relaxation of the lowest candidates by B3LYP-D4 in C-PCM water, in PySCF, 4 runs (8 to 17 atoms): 57 to 276 s each on 4 vCPUs (AMD EPYC, Intel Xeon).", "def2-TZVPD single points in PySCF, in four functionals in SMD water, and in ωB97M-V also in C-PCM and a vacuum, 6 runs (8 to 17 atoms): 118 to 393 s each on 4 vCPUs (AMD EPYC, Intel Xeon).", "search by a learned potential (OrbMol-v2) plus a model of solvation, 2 runs (8 to 9 atoms): 161 to 208 s each on 4 vCPUs (AMD EPYC).", "vibrations by B3LYP-D4 in C-PCM water, in PySCF, 2 runs (8 to 9 atoms): 62 to 79 s each on 4 vCPUs (AMD EPYC).", "ωB97M-V/def2-QZVPPD single point in SMD water, in PySCF, 10 runs (32 atoms): 388 to 500 s each on 32 vCPUs (AMD EPYC, Intel Xeon).", "ωB97M-V/def2-QZVPPD single point in SMD water, in PySCF, 2 runs (15 to 17 atoms): 112 to 186 s each on 8 vCPUs (AMD EPYC)."]}